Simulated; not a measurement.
{"formula": "AgNiS2", "space_group": "R-3m", "property": "magnetic moments under pressure", "method": {"name": "r²SCAN, from cells of slightly less and more volume with the shape and atoms relaxed, at 0 K", "program": "dft", "known_error": "In our tests of r²SCAN on three strongly magnetic metals, the net moment's fall with pressure was within 12% of the measured one in two of them, but three times too small in YFe₂, and in 29 crystals whose d ln m/d ln V was 1 or more, another meta-GGA found no magnetic order in half, and typically differed by a factor of two in the rest."}, "notes": ["The remaining notes are on the crystal's structure and ground state.", "Without a U, r²SCAN can turn an insulating sulfide or selenide with moments into a metal, as r²SCAN did GaV₄S₈ in our tests, though most such metals had no gap in HSE06 either.", "r²SCAN can give a metal moments that are too large, or that the real one lacks, and can choose the wrong order."], "caution": "Some of these results are doubtful; see the notes after them.", "structure": {"cell": {"a": 3.388, "c": 21.485}, "sites": [["Ag", "3a", 0, 0, 0], ["Ni", "3b", 0, 0, 0.5], ["S", "6c", 0, 0, 0.1104]], "relaxed_in": "r²SCAN", "starting_structure": "a calculated one from the Alexandria database"}, "values": {"log_moment_slope_with_log_volume": 0.88, "hydrostatic_bulk_modulus_GPa": 78.4}, "ground_state": {"method": "r²SCAN", "program": "dft", "energy_above_hull_meV_per_atom": 43, "magnetic_order": "antiferromagnetic"}, "notes_on_the_results": {"notes": ["With 2% less and more volume (steps of 0.02 in ln V), and the shape and atoms relaxed, in the same magnetic order, the pressure changes by +1.64 and −1.50 GPa, which is a bulk modulus of 78.4 GPa. Each 1% of volume changes a by 0.44% and c by 0.12%.", "The integral of the spin density's size, which is 0.26 μB per atom, changes by −1.76% when squeezed and by +1.78% when stretched, so d ln m/d ln V is 0.88.", "In this method a strain lowers the structure's energy, so it is mechanically unstable, and these results are for it with its symmetry kept.", "The remaining notes are on the crystal's structure and ground state.", "The Ni ions lie on a symmetry axis and, by a rough count from the net moment, may have their d level partly filled, and no run started from a Jahn–Teller distortion that alternates from ion to ion. So r²SCAN could have missed a gap that needs such a distortion, or an order of the orbitals or charges."]}, "run_times": {"this_property": ["r²SCAN relaxation in a fixed cell, 5 runs (8 atoms, 675 k-points, spin-polarised): from 12 s (2 steps) to 25 s (3 steps) on 16 vCPUs, summing to 84 s."]}}